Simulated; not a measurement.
{"formula": "TaNb2B4", "space_group": "Immm", "property": "surface energy and work function", "of": {"face": "(0 1 1)", "terminations": ["Nb, with B at 0.59 Å beneath it as cut", "Ta, with Nb at 0.59 Å beneath it as cut"]}, "method": {"name": "r²SCAN on a slab", "program": "dft", "known_error": "In our r²SCAN tests, work functions were 0.2 eV too low on average and up to 0.7 (37 faces of 16 crystals), and five elements' mean surface energies within 21% of measurement; compounds' are untested."}, "notes": ["The surface stress is rough: in our test on one face of a metal, it went from 0.8 to 1.9 N/m with the mesh and the thickness.", "The cut breaks 26.4 Nb–B (2.37 to 2.40 Å), 26.4 Ta–B (2.45 to 2.48 Å), 17.6 Nb–Nb (2.92 to 3.29 Å), 8.8 Ta–Nb (3.04 Å) and 4.4 Ta–Ta (3.29 Å) bonds per nm², for the two new faces together.", "The slab's two sides differ, so its energy and stress are their means, and any pair of numbers is in the order of the terminations.", "The slab is bare and stoichiometric. A learned potential (PET-OMat) chose its cut and starting positions, from which r²SCAN relaxed it, with its middle held. A reconstruction may have been missed, and no other thickness was tried.", "The values leave out spin–orbit coupling."], "structure": {"cell": {"a": 3.141, "b": 3.292, "c": 14.081}, "sites": [["Ta", "2a", 0, 0, 0], ["Nb", "4j", 0.5, 0, 0.1849], ["B", "4i", 0, 0, 0.436], ["B", "4j", 0.5, 0, 0.3683]], "relaxed_in": "r²SCAN", "starting_structure": "a calculated one from the Open Quantum Materials Database", "slab": {"atoms": 28, "thickness_A": 12.8, "surface_cell": {"a": 3.14, "b": 7.4, "gamma": 77.7}}}, "values": {"mean_surface_energy_J_per_m2": 3.84, "work_function_eV": [3.54, 4.04], "mean_tensile_surface_stress_averaged_over_directions_N_per_m": 3.6, "outer_atoms_move_out_from_slab_middle_A": [{"Nb": -0.13}, {"Ta": -0.2}]}, "ground_state": {"method": "r²SCAN", "program": "dft", "energy_above_hull_meV_per_atom": 15, "magnetic_order": "none"}, "notes_on_the_results": {"notes": ["Another cut of this face gives 3.67 J/m², as the mean of its two sides.", "Another cut of this face gives 3.85 J/m²."]}, "run_times": {"this_property": ["The learned potential PET-OMat, first guess at the structure, which DFT may not use (7 atoms): 7 s on 4 vCPUs (Intel Xeon).", "The learned potential PET-OMat, screening and relaxations of candidate slabs, 3 runs (at most 112 atoms): from 36 s (1 face) to 2.5 min (14 faces) on 16 vCPUs (AMD EPYC), summing to 4.0 min.", "r²SCAN relaxation in a fixed cell (14 atoms, 132 k-points, cell with vacuum, 5 steps): 18 s on 4 vCPUs (AMD EPYC 9R45).", "r²SCAN single point, 2 runs: 75 s (14 atoms, 306 k-points, cell with vacuum) and 2.5 min (7 atoms, 3,060 k-points) on 4 vCPUs (AMD EPYC 7R43).", "r²SCAN relaxation in a fixed cell, 4 runs (cell with vacuum): from 13 s (28 atoms, 55 k-points, 5 steps) to 76 s (56 atoms, 36 k-points, 8 steps) on 16 vCPUs, summing to 3.8 min.", "r²SCAN single point, 7 runs: from 24 s (7 atoms, 3,024 k-points) to 79 s (56 atoms, 72 k-points, cell with vacuum) on 16 vCPUs (Intel Xeon), summing to 6.3 min.", "Together these used 4.0 vCPU-hours.", "These runs were for 5 cuts of its faces together."]}}